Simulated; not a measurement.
{"material": "amorphous Si₆₁Bi₂₆Ga₁₃ oxide", "family": "optical oxide films and glasses", "design": {"base": "Si", "second": "Ga", "second_percent": 13, "third": "Bi", "third_percent": 26, "fourth": null, "fourth_percent": 0}, "nominal_atomic_percent": {"Bi": 9.27, "Ga": 4.63, "O": 64.35, "Si": 21.75}, "method": "One cell of this glass, which learned potentials quenched from the melt and DFT then relaxed. One cell's values scatter about the glass's. Springs kept the hot anions from pairing. So fast a quench leaves more disorder than a real glass has, and the composition may really crystallise or unmix. VASP then calculated the cells in r²SCAN+rVV10 at one k-point, without spin. A cell counts as relaxed if no force is over 0.15 eV/Å. A learned potential proposes how the ions follow a strain or a field, and directions in which it slides are pinned. That can leave one cell's modulus a fifth too high. The moduli are Voigt's averages, an upper bound. Neighbours are counted within 1.32 times the cation's usual distance to its three nearest anions, and their means are over the cations. The mean bond length averages each kind of bond's median. The formation energy is from the elements' crystals and molecules, whose runs had their own cutoff and k-meshes, with no correction. The electrons' responses are plain r²SCAN's. ε∞ and the Born charges are from our DFT code, by perturbation theory on a 3×3×3 mesh, and the ions' part of κ from its r²SCAN+rVV10 forces at one k-point. For the charges and the ions' part, our DFT code first relaxed each cell's atoms and volume again, in r²SCAN+rVV10. ε∞, the other values and any relaxed structure shown are of the cells as VASP had relaxed them. The spectrum is VASP's, of independent electrons on a 2×2×2 mesh, with the empty bands raised by HSE06's shift. Tauc's line is fitted where α is 30,000 to 200,000 per cm, and no gap is given where it ends well below the cells' lowest transitions. The index is at 633 nm, from our DFT code's ε∞, with that spectrum's dispersion.", "check_against_measurements": {"summary": "Against measurements on dense films and bulk glasses of oxides and oxynitrides, this method's mean error, and its root-mean-square error in a change, were: density 1% low and 5% (45 cases); Young's modulus 18% low and 21% (29 cases); index 1% high and 3% (34 cases); dielectric constant κ 3% low and 37% (76 cases); Tauc gap 13% low and 23% (31 cases, and 1 with no value). Over amorphous materials of all sorts, they were 1% high and 2% for 50 bond lengths, and 1% high and 13% for 53 coordination numbers. No formation energy or thermal conductivity was compared. Those cases had ε∞, the Born charges and the forces from VASP, so the index and κ with our DFT code's haven't been compared with measurements.", "properties": {"density": {"bar": "met", "least_change_taken_as_resolved": "12%"}, "Young's modulus": {"bar": "missed, with an error in a change of 21% (23% among films), against a bar of 11% and 64% for predicting no change", "least_change_taken_as_resolved": "26%"}, "refractive index": {"bar": "missed, with an error in a change of 4.1% among films, against a bar of 3.5% and 19% for predicting no change", "least_change_taken_as_resolved": "7%"}, "dielectric constant κ": {"bar": "missed, with an error in a change of 37% (45% among films), against a bar of 15% and 90% for predicting no change", "least_change_taken_as_resolved": "57%"}, "Tauc gap": {"bar": "missed, with an error in a change of 23%, against a bar of 9% and 39% for predicting no change", "least_change_taken_as_resolved": "26%"}, "mean bond length": {"bar": "missed, with an error in a change of 2.7% among films, against a bar of 2% and 22% for predicting no change", "least_change_taken_as_resolved": "4%"}, "mean coordination number": {"bar": "missed, with an error in a change of 13% (15% among films), against a bar of 10% and 69% for predicting no change", "least_change_taken_as_resolved": "17%"}}}, "atoms_in_the_cell": {"Bi": 9, "Ga": 5, "O": 65, "Si": 22}, "density_g_per_cm3": 4.324, "youngs_modulus_gpa": 57.097, "mean_coordination": 4.139, "mean_bond_length_angstrom": 1.827, "formation_energy_ev_per_atom": -2.476, "static_dielectric_constant": 7.909, "refractive_index": 1.733, "tauc_gap_ev": 4.866, "bulk_modulus_gpa": 41.247, "shear_modulus_gpa": 22.492, "electronic_dielectric_constant": 2.924, "hse06_gap_between_levels_at_gamma_ev": 4.644, "failures": [], "structure_from_the_learned_potential": {"cubic_cell_side_angstrom": 11.45, "positions_angstrom": {"Bi": [[9.004, 3.384, 2.736], [6.183, 1.593, 8.916], [9.121, 11.4, 5.095], [10.17, 1.799, 10.717], [1.379, 7.682, 2.703], [3.288, 5.794, 0.222], [2.556, 1.251, 7.627], [4.035, 9.51, 5.247], [5.377, 4.524, 7.479]], "Ga": [[10.67, 10.062, 1.727], [0.845, 10.096, 7.555], [10.33, 5.842, 8.742], [9.044, 8.038, 10.302], [5.83, 8.477, 10.734]], "O": [[10.531, 9.034, 10.238], [8.933, 10.46, 1.615], [3.249, 8.264, 1.588], [7.609, 4.841, 11.339], [10.062, 3.782, 11.4], [1.722, 6.62, 6.778], [8.752, 2.033, 9.171], [6.301, 6.352, 7.55], [2.415, 5.542, 2.257], [2.626, 9.736, 7.912], [8.765, 1.145, 3.244], [5.024, 4.678, 0.536], [9.873, 2.562, 6.771], [9.713, 6.233, 10.461], [9.332, 7.317, 8.246], [0.627, 5.834, 9.043], [7.962, 9.821, 4.419], [7.003, 11.171, 8.722], [6.981, 3.703, 2.792], [6.317, 9.023, 7.256], [5.85, 4.255, 9.494], [8.843, 9.724, 7.528], [9.235, 4.527, 8.3], [0.332, 11.052, 9.073], [9.393, 4.003, 4.677], [5.323, 0.226, 4.409], [9.47, 5.755, 1.558], [0.504, 6.715, 4.395], [4.878, 1.995, 2.574], [0.736, 11.014, 5.962], [5.085, 1.154, 6.99], [0.134, 10.848, 0.349], [4.506, 4.429, 3.429], [5.797, 2.727, 4.943], [8.586, 1.475, 0.664], [4.177, 10.805, 2.175], [8.48, 7.497, 3.2], [7.193, 3.031, 7.481], [1.777, 9.304, 10.379], [11.333, 8.636, 7.272], [7.424, 8.808, 9.662], [5.739, 9.002, 0.99], [4.925, 8.757, 3.552], [2.842, 7.341, 9.085], [3.799, 2.516, 8.89], [7.431, 0.8, 5.908], [2.156, 3.096, 3.291], [9.447, 8.012, 5.613], [1.314, 2.686, 8.718], [2.435, 3.987, 10.864], [8.302, 7.856, 0.527], [0.096, 4.669, 6.105], [6.639, 0.204, 2.013], [11.194, 10.431, 3.477], [2.95, 4.883, 8.411], [6.932, 7.462, 5.243], [2.017, 9.354, 4.242], [5.684, 6.674, 10.531], [4.458, 9.296, 9.816], [1.82, 0.583, 3.887], [10.631, 8.188, 1.776], [2.496, 2.316, 5.824], [4.441, 7.629, 6.115], [2.483, 5.099, 4.894], [0.053, 2.393, 4.725]], "Si": [[1.053, 10.686, 4.395], [0.316, 10.045, 10.381], [5.927, 1.231, 5.588], [7.372, 9.712, 8.271], [5.992, 7.573, 6.548], [5.575, 3.228, 3.389], [1.153, 5.794, 5.515], [2.553, 3.538, 9.34], [8.218, 0.401, 1.84], [5.228, 0.425, 2.75], [9.184, 5.121, 0.056], [9.775, 8.412, 7.14], [8.188, 8.23, 4.594], [10.594, 3.449, 5.591], [4.523, 9.164, 2.019], [8.79, 3.071, 7.9], [2.979, 8.963, 9.316], [2.901, 4.53, 3.447], [1.985, 6.225, 8.304], [6.091, 5.147, 10.843], [9.185, 7.394, 1.773], [1.656, 2.095, 4.463]]}}, "structure_relaxed_by_dft": {"cubic_cell_side_angstrom": 11.428, "positions_angstrom": {"Bi": [[9.002, 3.365, 2.726], [6.167, 1.632, 8.948], [9.112, 11.364, 5.111], [10.18, 1.761, 10.683], [1.371, 7.68, 2.724], [3.337, 5.839, 0.225], [2.6, 1.255, 7.59], [4.04, 9.515, 5.284], [5.345, 4.508, 7.447]], "Ga": [[10.638, 10.016, 1.727], [0.834, 10.09, 7.55], [10.33, 5.807, 8.707], [9.041, 7.989, 10.25], [5.851, 8.456, 10.731]], "O": [[10.515, 9.018, 10.236], [8.898, 10.406, 1.613], [3.256, 8.247, 1.579], [7.622, 4.827, 11.289], [10.073, 3.75, 11.384], [1.711, 6.633, 6.749], [8.717, 2.002, 9.151], [6.287, 6.344, 7.564], [2.395, 5.572, 2.254], [2.628, 9.727, 7.89], [8.769, 1.118, 3.248], [5.043, 4.655, 0.573], [9.85, 2.532, 6.754], [9.762, 6.204, 10.449], [9.318, 7.299, 8.241], [0.653, 5.814, 9.018], [7.923, 9.798, 4.407], [6.954, 11.152, 8.719], [6.97, 3.714, 2.773], [6.29, 9.017, 7.225], [5.842, 4.232, 9.483], [8.819, 9.716, 7.515], [9.213, 4.5, 8.291], [0.321, 11.05, 9.07], [9.362, 4.014, 4.682], [5.294, 0.242, 4.409], [9.449, 5.709, 1.566], [0.443, 6.681, 4.382], [4.853, 2.013, 2.57], [0.741, 11.02, 5.956], [5.054, 1.165, 6.984], [0.131, 10.839, 0.362], [4.491, 4.454, 3.428], [5.785, 2.741, 4.931], [8.596, 1.459, 0.671], [4.16, 10.799, 2.166], [8.452, 7.473, 3.187], [7.162, 3.026, 7.466], [1.781, 9.294, 10.357], [11.307, 8.624, 7.252], [7.413, 8.777, 9.628], [5.747, 9.0, 1.006], [4.915, 8.759, 3.566], [2.855, 7.33, 9.061], [3.823, 2.537, 8.868], [7.412, 0.804, 5.916], [2.158, 3.098, 3.253], [9.412, 7.994, 5.603], [1.329, 2.689, 8.698], [2.46, 4.039, 10.825], [8.279, 7.795, 0.499], [0.078, 4.663, 6.128], [6.622, 0.231, 2.015], [11.169, 10.385, 3.484], [2.974, 4.88, 8.349], [6.902, 7.428, 5.236], [2.03, 9.343, 4.265], [5.641, 6.646, 10.542], [4.464, 9.271, 9.811], [1.806, 0.587, 3.856], [10.614, 8.135, 1.761], [2.517, 2.333, 5.781], [4.41, 7.601, 6.122], [2.449, 5.091, 4.879], [0.055, 2.404, 4.706]], "Si": [[1.055, 10.67, 4.391], [0.318, 10.03, 10.37], [5.911, 1.247, 5.588], [7.339, 9.706, 8.253], [5.967, 7.549, 6.546], [5.562, 3.249, 3.375], [1.122, 5.784, 5.509], [2.565, 3.551, 9.313], [8.207, 0.385, 1.845], [5.206, 0.443, 2.751], [9.198, 5.093, 0.046], [9.746, 8.399, 7.126], [8.151, 8.205, 4.58], [10.564, 3.443, 5.584], [4.52, 9.159, 2.028], [8.762, 3.044, 7.88], [2.989, 8.952, 9.296], [2.884, 4.541, 3.427], [2.001, 6.221, 8.267], [6.09, 5.116, 10.836], [9.154, 7.351, 1.762], [1.657, 2.101, 4.435]]}}, "run_times": ["r²SCAN response to a field in our DFT code, 6 runs (101 atoms): 26 to 34 s each on one H100.", "r²SCAN+rVV10 relaxation in our DFT code, 3 runs (101 atoms): 81 to 162 s each on 8 vCPUs (AMD EPYC, Intel Xeon).", "r²SCAN+rVV10 force constants in our DFT code, along moves proposed by the learned potential PET-MAD-S 1.6, 3 runs (101 atoms): 179 to 205 s each on 8 vCPUs (AMD EPYC, Intel Xeon)."]}